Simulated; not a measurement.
{"formula": "ZnIn2S4", "space_group": "Fd-3m", "property": "point defect", "of": {"defect": "S on Zn's site"}, "method": {"name": "r²SCAN supercell at one k-point, searched from several starting structures in PBEsol, corrected for its size, and set against HSE06's band edges", "program": "VASP 6.6.1, with our DFT code for the band edges and the permittivity, and pydefect 0.10.1 for the correction"}, "notes": ["The remaining notes are on the crystal's structure and ground state.", "The gap in r²SCAN is typically 20 to 30% too narrow, by our tests."], "caution": "Some of these results are doubtful; see the notes after them.", "structure": {"origin_choice": 2, "cell": {"a": 10.641}, "sites": [["Zn", "8a", 0.125, 0.125, 0.125], ["In", "16d", 0.5, 0.5, 0.5], ["S", "32e", 0.254, 0.254, 0.254]], "relaxed_in": "r²SCAN", "starting_structure": "a calculated one from the Materials Project"}, "values": {"host_band_gap_eV": 2.36, "stable_charges": [2, 1, 0, -1, -2], "further_charges_may_be_stable": true, "transition_levels": [{"charges": "+2/+1", "above_valence_band_eV": 0.67, "below_conduction_band_eV": 1.69}, {"charges": "+1/0", "above_valence_band_eV": 0.87, "below_conduction_band_eV": 1.49}, {"charges": "0/-1", "above_valence_band_eV": 1.58, "below_conduction_band_eV": 0.78}, {"charges": "-1/-2", "above_valence_band_eV": 1.95, "below_conduction_band_eV": 0.41}], "formation_energy_with_fermi_level_at_valence_band_top_eV": {"+2": 0.11, "+1": 0.78, "0": 1.65, "-1": 3.23, "-2": 5.18}, "formation_energy_with_fermi_level_in_mid_gap_eV": 1.65, "growth_for_these_energies": {"favours_the_defect": "most", "chemical_potentials_from_elements_at_0_K_eV": {"S": 0.0, "Zn": -1.96}, "in_equilibrium_with": ["elemental S", "solid ZnS from the Materials Project"]}, "opposite_growth": {"chemical_potentials_from_elements_at_0_K_eV": {"S": -1.03, "Zn": -0.94}, "in_equilibrium_with": ["solid In₂S₃ from the Materials Project", "solid ZnS from the Materials Project", "solid InS from the Materials Project"], "adds_to_formation_energy_eV": 2.05}, "unpaired_electrons": {"+2": 0, "+1": 1, "0": 0, "-1": 1, "-2": 0}, "capture_of_a_carrier": {"charge_before": 1, "captures": "electron", "zero_phonon_line_eV": 1.49, "relaxation_energy_eV": 0.5, "mean_phonon_energy_meV": 24, "huang_rhys_factor": null, "classical_barrier_to_nonradiative_capture_eV": 0.48, "emission_peak_if_radiative_eV": 0.98, "emission_width_at_300_K_eV": 0.39}}, "ground_state": {"method": "r²SCAN", "program": "our DFT code", "energy_above_hull_meV_per_atom": 0, "magnetic_order": "none"}, "notes_on_the_results": {"notes": ["Charges from +4 to −2 were calculated, in a supercell of 56 atoms whose images lie 10.6 Å apart. There, at one mean-value k-point, away from Γ, VASP relaxed 27 defect structures with PBEsol, and then, with r²SCAN, the best at each charge that the defect held. A relaxation stops, often at its first step in the second functional, once it is predicted to gain under 4 meV more in the first or 8 meV in the second, and that gain is counted. One that runs out of steps may have up to 50 meV left. The size correction (after Kumagai and Oba) uses a static permittivity of 13.0.", "Aligned by the mean electrostatic potential, HSE06's valence-band top lies 0.37 eV below r²SCAN's, and its conduction-band bottom 0.12 eV above r²SCAN's, whose gap is 1.87 eV with the supercell's settings. Unless it is said below, a deep level stays put while those edges move, so its depth changes by that edge's shift.", "It isn't clear whether one of its orbitals shifts with a band edge from r²SCAN to HSE06, which leaves its level (+3/+2) unsettled.", "At a charge of +3, with one unpaired electron and 41% of the atoms' spin on two S, it has 3 S at 2.03 to 2.11 Å, where Zn had 4 S at 2.38 Å (of which 1 S is now 2.82 Å away), and lies 0.3 Å off the site. At a charge of +2, it has 3 S at 1.93 to 2.53 Å, where Zn had 4 S at 2.38 Å (of which 1 S is now 2.62 Å away). At a charge of +1, with one unpaired electron and 37% of the atoms' spin on one S, it has 2 S at 2.04 to 2.07 Å, where Zn had 4 S at 2.38 Å (of which 2 S are now 2.79 to 2.96 Å away), and lies 0.5 Å off the site. At a charge of 0, it has 3 S at 2.15 to 2.41 Å, where Zn had 4 S at 2.38 Å (of which 1 S is now 3.35 Å away), and lies 0.8 Å off the site. At a charge of −1, with one unpaired electron and 57% of the atoms' spin on one S, it has 2 S at 2.04 to 2.53 Å, where Zn had 4 S at 2.38 Å (of which 2 S are now 2.95 to 3.30 Å away), and lies 1.0 Å off the site.", "At a charge of +1 the defect can capture an electron from the conduction-band bottom, which frees 1.49 eV. The atoms then move, by 8.9 amu^½ Å in mass-weighted distance, and give 0.50 eV to phonons, so the emission peaks at 0.98 eV. Of that relaxation, 0.11 eV is the correction for the cell's size, mostly for the ions' polarisation beyond it. The motion and its forces are only those within the cell. By the forces that set off that motion, the phonons' mean energy is 24 meV, and so the Huang–Rhys factor is 21. That makes the band 0.26 eV wide at half its height in the cold, and 0.39 eV at 300 K. The two states' parabolas cross 0.48 eV up, which is the classical barrier to capture without light. Any error in HSE06's gap passes into these energies. Stiff modes rule the phonons' mean energy, and far softer ones the atoms' motion, so that Huang–Rhys factor can't be trusted. In our tests in GaN, this method's emission peaks were 0.15 to 0.9 eV too low.", "The energy at a charge of +3 turns on whether one of its orbitals shifts with a band edge from r²SCAN to HSE06, so neither that nor its levels are settled. Whether a charge more positive than +2 is stable isn't known, since that turns on an energy that this method can't give.", "These numbers aren't settled, and are only for information. With the Fermi level at the valence-band top, the formation energy came out at 0.06 eV at a charge of +4 and 0.03 eV at +3. Counted from the valence-band top, the runs put the level (+3/+2) at 0.09 eV.", "The charge +1 is stable by only 0.10 eV, which is within this method's error, so it may not be stable at all. Its structure at a charge of −2 isn't described here, and may differ by bonds that are broken or made. Only the nearest neighbours are listed, so longer bonds may be left out."], "on_the_method": {"known_error": "This sort of defect wasn't checked systematically, but donors' levels deeper than 0.1 eV were 0.4 eV from measured ones on average, and anion vacancies' 0.6 eV; formation energies were 0.5 eV off for Schottky and Frenkel pairs, nearly all in halides, and a like calculation of neutral oxygen vacancies was 0.8 eV off."}}, "run_times": {"this_property": ["Our DFT code, r²SCAN single point (14 atoms, 3×3×3 k-mesh): 7 s on 4 vCPUs (Intel Xeon).", "Our DFT code, HSE06 single point with band energies (14 atoms, 3×3×3 k-mesh, bands at 1 k-point): 37 s on 16 vCPUs (Intel Xeon).", "Our DFT code, r²SCAN single point with band energies (14 atoms, 4×4×4 k-mesh, bands at 4 k-points): 8 s on 4 vCPUs (Intel Xeon).", "Our DFT code, r²SCAN DFPT Γ-point phonons, permittivity and Born charges with their ground state (14 atoms, 4×4×4 k-mesh, further k-points of its own for the field's response): 37 s on 16 vCPUs (AMD EPYC).", "pydefect, finite-size charge corrections, 29 runs: 2 to 4 s each on 4 vCPUs, summing to 79 s.", "Its runs, timed or not, include those on the perfect crystal, and any on an element, but not those behind its hull of competing phases."]}}